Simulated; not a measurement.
{"formula": "ZnO", "crystal": "ZnO", "space_group": "P6_3mc", "property": "how much a point defect lowers the lattice thermal conductivity", "of": {"defect": "La on Zn's site", "site": "2b (0.3333, 0.6667, -0.0003)", "charge": 1, "unpaired_electrons": 0, "guest's_distance_from_that_site_in_r²SCAN_Å": 0.05, "masses_amu": {"La": 138.9, "Zn": 65.4}, "1e20_per_cm3_as_percent_of_the_atoms": 0.12}, "series": ["Defects on Zn's site in ZnO, at a charge of +1, as scatterers of heat", "La on Zn's site in ZnO, at each charge, as a scatterer of heat", "La on Zn's site in different crystals, at a charge of +1, as a scatterer of heat"], "method": {"programs": "VASP 6.6.1 for the forces, phono3py 4.13 for three-phonon scattering and the Boltzmann equation, FourPhonon 1.3 for four-phonon scattering, and our own scripts for the sum over the three lowest branches, isotope scattering (by Tamura's formula), relaxations, force constants and T-matrix", "steps": ["The defect's spin and starting structure were taken from a separate search of ours in VASP, among several structures. By that search's energies in r²SCAN, set against HSE06's band edges, this is its stable charge for Fermi levels from 0 to 2.51 eV above the valence-band top, in a gap of 2.54 eV.", "It was relaxed in r²SCAN in supercells of 72 and 192 sites, and from r²SCAN's structure in HSE06 and in PBEsol in 72, each at that method's own lattice constants, in a uniform background charge. Since one k-point can distort a defect in the small supercell, r²SCAN relaxed it there with 3 symmetric ones, and the force that one alone then leaves was taken out of the other two methods' relaxations. Its distances and stretching constants are given for the large supercell in r²SCAN, and for the small one in the other two.", "In each of those, force constants were calculated for the guest and its first neighbours, and for any far-moved or spin-bearing atoms and their neighbours, by moves of ±0.02 Å, with symmetry used for equivalent atoms. In r²SCAN's small supercell that was done for the nearest 18 atoms, out to about the second neighbours, and every method takes the outer ones' part from there. HSE06 and PBEsol take the change from the small supercell to the large one from r²SCAN. Further out, to about 9 Å, the change in the force constants comes from the defect's strain and the pure crystal's third-order constants.", "Each phonon's rate of scattering is the T-matrix's, which holds to all orders for one defect in an endless crystal (after Mingo and others, 2010). It's averaged over the defect's orientations, multiplied by the concentration, and added to the phonon's other rates. A rate that is given for a frequency is a weighted mean over the phonons within about 12% of it, each scaled to it as the fourth power (or within about 20% and as the square, for the pure crystal's). So near a sharp resonance it can be far from the rate at that very frequency. Mass and bonds interfere, so their separate parts don't add up to the whole. A resonance here is a frequency at which one scattering channel's phase shift rises through an odd multiple of π/2, where that channel scatters as strongly as it can. It may be sharp or very broad, and is counted only if the shift goes on by at least 0.1π before it falls back. The shifts are found with the crystal's spectrum smoothed over about 0.2% of its highest frequency, so a resonance that needs a sharper feature of that spectrum, such as a flat band's edge, isn't counted. In 200 tests on coarser grids of frequencies and wavevectors, 96% gave the same result within 3%. In the others the lowest resonance moved by up to 60%, or was found on only one grid.", "The pure crystal was relaxed in each method, at 0 K and with no thermal expansion. HSE06's was relaxed in r²SCAN with the hybrid's change in the forces and stress added, as found in a supercell of 72 atoms.", "Its harmonic force constants come from moving each atom by ±0.02 Å, in r²SCAN in a supercell of 192 atoms. HSE06's and PBEsol's are those, plus the method's own difference from r²SCAN in 72 atoms. Each supercell has one k-point, away from Γ, and a cutoff of 420 eV. The dipoles' long-range part has VASP's Born charges in PBEsol, and the electronic permittivity in r²SCAN from our DFT code. It's multiplied by 1.09 in HSE06 and 0.88 in PBEsol, as fitted to their distant force constants.", "Its third- and fourth-order constants were fitted to the forces in small, randomly shaken supercells, in r²SCAN and in PBEsol. HSE06 has no fit of its own. It takes r²SCAN's, with the third order multiplied by 0.94, the ratio of the two methods' cubic forces in one shaken supercell.", "The conductivity is the lattice's alone, with three-phonon, four-phonon and natural isotope scattering, and is a mean over directions unless one is named. Relaxation times were summed over a mesh of 10,625 wavevectors, except in the three lowest branches, which our own script summed over 6,000 distinct ones that crowd towards Γ. There the three- and four-phonon rates are interpolated, with the three-phonon ones near Γ calculated on meshes two and four times as fine. For longer waves than were calculated, both are taken to fall as the square of the frequency. What the full solution of the Boltzmann equation adds to the relaxation times' result was taken from a mesh of 2,025 wavevectors, and the tunnelling between branches was added."], "known_error": "This method missed our pass mark against measurements at 300 K. For 11 impurities that give few free carriers, r²SCAN's added thermal resistivity is typically off by a factor of 1.6, either way, where the mark was 1.5. The worst three are off by 2.5 to 3, and the conductivity itself typically by 22%. Of 21 pairs of their samples that differ clearly, 15 are in the right order. A twelfth impurity gave no result. No oxide is in that check. It's much worse for dopants that give free carriers. For five in Si, 3C-SiC and GaN, the measured added resistivity is typically four times r²SCAN's, and can be far more, probably because the carriers' own scattering is left out. So these values aren't those of a crystal with that many free carriers. The change in the force constants is cut off beyond the nearest atoms, in every method alike. Against r²SCAN's own forces for a frozen sound wave, on ten dopants, that put the bonds' part of the scattering off by about 10% in the middle of the acoustic band, and by a typical factor of 1.5 (2.7 at worst) at the lowest frequencies tested, either way. Against published calculations of 12 defects, r²SCAN's added resistivity is within 40% for nine. For three shallow dopants it's about two to four times smaller than theirs, which we haven't explained."}, "results": {"r²SCAN": {"mean_conductivity_at_300_K_without_free_carriers_W_per_m_K": {"pure": 45.6, "1e17 per cm³": 45.5, "1e18 per cm³": 44.5, "1e19 per cm³": 38.5, "1e20 per cm³": 24.2, "1e21 per cm³": 9.02}, "defects_per_cm3_that_lower_it_by": {"a tenth": 5.3e+18, "half": 1.2e+20}, "with_1e20_defects_per_cm3": {"fall_at_300_K_percent": 47, "added_thermal_resistivity_at_300_K_m_K_per_kW": 19, "conductivity_at_300_K_with_part_of_the_scattering_W_per_m_K": {"the change of mass alone": 34.6, "the change of the bonds alone": 27.0}, "other_conductivities_W_per_m_K": {"across c, at 300 K": {"pure": 44.1, "with_defects": 23.3}, "along c, at 300 K": {"pure": 48.6, "with_defects": 25.9}, "at 200 K": {"pure": 77.9, "with_defects": 32.9}, "at 400 K": {"pure": 31.5, "with_defects": 19.0}, "at 600 K": {"pure": 18.9, "with_defects": 13.1}, "with boundaries that limit free paths to 20 nm, at 300 K": {"pure": 11.0, "with_defects": 8.92}, "with boundaries that limit free paths to 100 nm, at 300 K": {"pure": 22.2, "with_defects": 14.8}, "with boundaries that limit free paths to 1000 nm, at 300 K": {"pure": 36.3, "with_defects": 19.9}}, "below_which_half_of_the_heat_is_carried_by_relaxation_times_at_300_K": {"frequency_THz": {"pure": 2.4}, "free_path_nm": {"pure": 98}}, "mean_scattering_rates_of_phonons_at_300_K_per_ns": {"1.5 THz": {"by_the_defects": 140, "by_their_mass_alone": 2.0, "by_their_bonds_alone": 25, "in_the_pure_crystal": 14}, "2 THz": {"by_the_defects": 120, "by_their_mass_alone": 13, "by_their_bonds_alone": 130, "in_the_pure_crystal": 22}, "3 THz": {"by_the_defects": 59, "by_their_mass_alone": 27, "by_their_bonds_alone": 58, "in_the_pure_crystal": 72}, "4 THz": {"by_the_defects": 42, "by_their_mass_alone": 20, "by_their_bonds_alone": 35, "in_the_pure_crystal": 120}}}, "lowest_resonance": {"frequency_THz": 1.6}, "the_guest's_neighbours": [{"to": "3 O", "distance_Å": 2.25, "stretching_constant_eV_per_Å2": 8.2}, {"to": "1 O", "distance_Å": 2.29, "stretching_constant_eV_per_Å2": 6.9}], "Zn's_neighbours_in_the_pure_crystal": [{"to": "3 O", "distance_Å": 1.97, "stretching_constant_eV_per_Å2": 6.0}, {"to": "1 O", "distance_Å": 1.98, "stretching_constant_eV_per_Å2": 5.6}], "principal_stiffnesses_against_moving_that_atom_alone_eV_per_Å2": {"La": [13.6, 15.9, 15.9], "Zn in the pure crystal": [10.8, 11.5, 11.5]}}, "HSE06": {"mean_conductivity_at_300_K_without_free_carriers_W_per_m_K": {"pure": 51.5, "1e17 per cm³": 51.4, "1e18 per cm³": 50.1, "1e19 per cm³": 42.9, "1e20 per cm³": 26.8, "1e21 per cm³": 10.3}, "defects_per_cm3_that_lower_it_by": {"a tenth": 4.6e+18, "half": 1.1e+20}, "with_1e20_defects_per_cm3": {"fall_at_300_K_percent": 48, "added_thermal_resistivity_at_300_K_m_K_per_kW": 18, "conductivity_at_300_K_with_part_of_the_scattering_W_per_m_K": {"the change of mass alone": 38.5, "the change of the bonds alone": 30.8}, "other_conductivities_W_per_m_K": {"across c, at 300 K": {"pure": 50.4, "with_defects": 26.4}, "along c, at 300 K": {"pure": 53.7, "with_defects": 27.6}, "at 200 K": {"pure": 88.8, "with_defects": 37.2}, "at 400 K": {"pure": 35.4, "with_defects": 20.9}, "at 600 K": {"pure": 21.1, "with_defects": 14.3}, "with boundaries that limit free paths to 20 nm, at 300 K": {"pure": 11.0, "with_defects": 8.91}, "with boundaries that limit free paths to 100 nm, at 300 K": {"pure": 22.6, "with_defects": 15.0}, "with boundaries that limit free paths to 1000 nm, at 300 K": {"pure": 39.1, "with_defects": 20.8}}, "below_which_half_of_the_heat_is_carried_by_relaxation_times_at_300_K": {"frequency_THz": {"pure": 2.3}, "free_path_nm": {"pure": 140}}, "mean_scattering_rates_of_phonons_at_300_K_per_ns": {"1.5 THz": {"by_the_defects": 78, "by_their_mass_alone": 1.7, "by_their_bonds_alone": 16, "in_the_pure_crystal": 11}, "2 THz": {"by_the_defects": 170, "by_their_mass_alone": 9.6, "by_their_bonds_alone": 88, "in_the_pure_crystal": 18}, "3 THz": {"by_the_defects": 54, "by_their_mass_alone": 36, "by_their_bonds_alone": 57, "in_the_pure_crystal": 66}, "4 THz": {"by_the_defects": 48, "by_their_mass_alone": 24, "by_their_bonds_alone": 39, "in_the_pure_crystal": 130}}}, "lowest_resonance": {"frequency_THz": 1.7}, "the_guest's_neighbours": [{"to": "3 O", "distance_Å": 2.23, "stretching_constant_eV_per_Å2": 8.8}, {"to": "1 O", "distance_Å": 2.28, "stretching_constant_eV_per_Å2": 7.0}], "Zn's_neighbours_in_the_pure_crystal": [{"to": "3 O", "distance_Å": 1.98, "stretching_constant_eV_per_Å2": 5.6}, {"to": "1 O", "distance_Å": 1.99, "stretching_constant_eV_per_Å2": 5.2}], "principal_stiffnesses_against_moving_that_atom_alone_eV_per_Å2": {"La": [14.1, 16.7, 16.7], "Zn in the pure crystal": [10.6, 11.4, 11.4]}}, "PBEsol": {"mean_conductivity_at_300_K_without_free_carriers_W_per_m_K": {"pure": 44.0, "1e17 per cm³": 43.8, "1e18 per cm³": 42.9, "1e19 per cm³": 37.1, "1e20 per cm³": 23.6, "1e21 per cm³": 9.08}, "defects_per_cm3_that_lower_it_by": {"a tenth": 5.3e+18, "half": 1.3e+20}, "with_1e20_defects_per_cm3": {"fall_at_300_K_percent": 46, "added_thermal_resistivity_at_300_K_m_K_per_kW": 20, "conductivity_at_300_K_with_part_of_the_scattering_W_per_m_K": {"the change of mass alone": 33.3, "the change of the bonds alone": 26.8}, "other_conductivities_W_per_m_K": {"across c, at 300 K": {"pure": 42.8, "with_defects": 23.0}, "along c, at 300 K": {"pure": 46.3, "with_defects": 24.8}, "at 200 K": {"pure": 75.2, "with_defects": 32.4}, "at 400 K": {"pure": 30.4, "with_defects": 18.4}, "at 600 K": {"pure": 17.9, "with_defects": 12.5}, "with boundaries that limit free paths to 20 nm, at 300 K": {"pure": 10.4, "with_defects": 8.43}, "with boundaries that limit free paths to 100 nm, at 300 K": {"pure": 20.8, "with_defects": 14.1}, "with boundaries that limit free paths to 1000 nm, at 300 K": {"pure": 34.5, "with_defects": 19.1}}, "below_which_half_of_the_heat_is_carried_by_relaxation_times_at_300_K": {"frequency_THz": {"pure": 2.2}, "free_path_nm": {"pure": 110}}, "mean_scattering_rates_of_phonons_at_300_K_per_ns": {"1.5 THz": {"by_the_defects": 130, "by_their_mass_alone": 2.3, "by_their_bonds_alone": 27, "in_the_pure_crystal": 13}, "2 THz": {"by_the_defects": 110, "by_their_mass_alone": 16, "by_their_bonds_alone": 100, "in_the_pure_crystal": 22}, "3 THz": {"by_the_defects": 56, "by_their_mass_alone": 24, "by_their_bonds_alone": 52, "in_the_pure_crystal": 77}, "4 THz": {"by_the_defects": 34, "by_their_mass_alone": 18, "by_their_bonds_alone": 27, "in_the_pure_crystal": 120}}}, "lowest_resonance": {"frequency_THz": 1.5}, "the_guest's_neighbours": [{"to": "3 O", "distance_Å": 2.24, "stretching_constant_eV_per_Å2": 8.4}, {"to": "1 O", "distance_Å": 2.28, "stretching_constant_eV_per_Å2": 6.8}], "Zn's_neighbours_in_the_pure_crystal": [{"to": "4 O", "distance_Å": 1.97, "stretching_constant_eV_per_Å2": 5.6}], "principal_stiffnesses_against_moving_that_atom_alone_eV_per_Å2": {"La": [13.2, 15.6, 15.6], "Zn in the pure crystal": [10.4, 10.9, 10.9]}}}, "agreement": "At 300 K, 1e20 of these defects per cm³ lower the mean conductivity by 47% in r²SCAN, 48% in HSE06 and 46% in PBEsol. So the methods agree closely on the added resistivity, whose largest value is 1.10 times the smallest. Beside that of the Zn that it replaces, the guest's mean stiffness is 34% higher in r²SCAN, 41% higher in HSE06 and 38% higher in PBEsol. In every method the change of the bonds alone scatters more than that of mass. The lowest resonance is at 1.6 THz in r²SCAN, 1.7 THz in HSE06 and 1.5 THz in PBEsol.", "structure": {"host": {"cell_in_Å": {"r²SCAN": {"a": 3.241, "c": 5.22}, "HSE06": {"a": 3.255, "c": 5.244}, "PBEsol": {"a": 3.236, "c": 5.225}}, "sites_in_r²SCAN": [["Zn", "2b", 0.3333, 0.6667, -0.0003], ["O", "2b", 0.3333, 0.6667, 0.3793]], "starting_structure": "a measured one from the Crystallography Open Database"}, "the_guest's_place_in_r²SCAN_as_fractions_of_the_cell": [0.333, 0.667, 0.989], "nearby_atoms_in_r²SCAN_in_Å_from_the_guest_with_x_along_a_and_y_in_the_plane_of_a_and_b": [["La", 0.0, 0.0, 0.0], ["O", 1.86, -1.07, -0.67], ["O", 0.0, 2.15, -0.67], ["O", -1.86, -1.07, -0.67], ["O", 0.0, 0.0, 2.29], ["O", 0.0, 0.0, -3.04], ["Zn", 1.71, -0.98, -2.67], ["Zn", 0.0, 1.97, -2.67], ["Zn", -1.71, -0.98, -2.67], ["Zn", -1.67, 2.91, 0.06], ["Zn", 1.69, -2.9, 0.06], ["Zn", 3.36, -0.01, 0.06], ["Zn", 1.67, 2.91, 0.06], ["Zn", -3.36, -0.01, 0.06], ["Zn", -1.68, -2.9, 0.06], ["Zn", 1.67, -0.97, 2.78], ["Zn", 0.0, 1.93, 2.78], ["Zn", -1.67, -0.97, 2.78]]}, "notes": {"on all the methods": ["These values are for this defect alone, spread at random, with no clusters or precipitates. The higher concentrations may be far more than the crystal can dissolve.", "A charged defect comes with free carriers or with other defects that balance its charge, and their own scattering is left out, as is any heat that carriers conduct. For a shallow dopant, the free carriers can scatter more than the dopant does.", "The charge's pull on the ions is included only within the supercell. In 16 tests in r²SCAN, carrying it on to 11 Å by Coulomb's law typically raised the added resistivity by about 10% (from −4 to +21%), so it's probably a little low here, unless other charges screen that pull. The rates at the lowest frequencies typically rose by half, and at most nearly threefold, while some others fell. In 56 more tests it moved the lowest resonance by over 10% in about a tenth, and at most by a factor of two.", "Spin–orbit coupling is left out.", "In r²SCAN, the added resistivity at 1e20 per cm³ changes by 4% without the finest mesh of wavevectors, by relaxation times, and by 5.7% if the second neighbours' own force constants come from the strain alone.", "The pure crystal's own force constants and scattering rates were calculated once beforehand, in 715 core-hours, which the runs below leave out.", "VASP prints its BRMIX warning once in a charged cell's first, rough run, since that starts from neutral atoms' density. That one is harmless."]}, "run_times": ["r²SCAN relaxation in VASP, 4 runs (72 to 192 atoms): 805 to 7,202 s each on 32 vCPUs (AMD EPYC, Intel Xeon).", "r²SCAN relaxation in VASP (72 atoms): 227 s on 16 vCPUs (AMD EPYC).", "r²SCAN force constants in VASP, 2 runs (72 atoms): 2,272 to 2,566 s each on 16 vCPUs (AMD EPYC).", "the change in the force constants, and the supercell's stability, 8 runs: 1 to 3 s each on 4 vCPUs (AMD EPYC, Intel Xeon).", "r²SCAN force constants in VASP, 3 runs (192 atoms): 3,818 to 4,832 s each on 32 vCPUs (AMD EPYC).", "the T-matrix, and the Boltzmann equation in phono3py, 3 runs: 183 to 253 s each on 16 vCPUs (AMD EPYC, Intel Xeon).", "the scattering's phase shifts, for any resonances, 3 runs: 70 to 84 s each on 16 vCPUs (AMD EPYC).", "HSE06 relaxation in VASP (72 atoms): 955 s on 32 vCPUs (AMD EPYC).", "HSE06 force constants in VASP, 3 runs (72 atoms): 1,413 to 1,596 s each on 32 vCPUs (AMD EPYC, Intel Xeon).", "PBEsol relaxation in VASP (72 atoms): 322 s on 16 vCPUs (AMD EPYC).", "PBEsol force constants in VASP (72 atoms): 1,162 s on 16 vCPUs (AMD EPYC)."]}